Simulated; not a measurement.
{"formula": "Cs2NaPuF6", "space_group": "Fm-3m", "property": "magnetic ground state among collinear orders", "method": {"name": "r²SCAN", "program": "dft", "known_error": "On compounds of Ce, Yb and the actinides in our tests, it told rightly whether a magnet has a net moment or is an antiferromagnet in 29 of 41, and gave moments to 30 of 43 that have no magnetic order."}, "notes": ["The moments are spins alone, and a site's is that within a sphere whose radius is about 0.4 of its atom's shortest bond.", "The values with spin–orbit coupling rest on a further run, with no atom moved and the spins started along c. All the others leave it out. A small change in an actinide's spin doesn't show that the coupling matters little.", "A partly filled 5f shell has several states in r²SCAN, and a calculation can end in one that is up to 0.1 eV per atom above the lowest, with another gap and another ranking of the magnetic orders.", "The moments on plutonium are the spins alone, without the orbital moment, which opposes the spin and is usually as large or larger. The real moments on plutonium, and their order, may be quite different, or they may vanish. With five 5f electrons plutonium's real moment is about 1 μB at most, and with six it is zero, so a larger spin here doesn't mean a larger real moment.", "r²SCAN puts the filled 5f levels of plutonium too high and the empty ones too low, so the real gap may be much wider than r²SCAN's, as it was by 1.5 to 2 eV in our tests of three dioxides.", "With spin–orbit coupling a gap in r²SCAN is usually too narrow, so it needn't be nearer the real one than the gap without."], "caution": "Some of these results are doubtful; see the notes after them.", "structure": {"cell": {"a": 9.182}, "sites": [["Cs", "8c", 0.25, 0.25, 0.25], ["Na", "4a", 0, 0, 0], ["Pu", "4b", 0.5, 0.5, 0.5], ["F", "24e", 0.2514, 0, 0]], "relaxed_in": "r²SCAN", "starting_structure": "a calculated one from the Alexandria database"}, "values": {"magnetic_order": "ferromagnetic", "kind_of_order_is_decided_in_this_method": false, "net_moment_μB_per_formula_unit": 5.0, "magnetisation_T": 0.3, "site_moments_μB": {"Pu": 4.36}, "with_spin_orbit": {"sizes_of_spin_moments_μB": {"Pu": 4.2}, "net_spin_moment_μB_per_formula_unit": 4.86}, "without_it_on_the_same_k_points": {"sizes_of_spin_moments_μB": {"Pu": 4.36}, "net_spin_moment_μB_per_formula_unit": 5.0}, "list_of_orders": [{"order": "parallel spins", "energy_meV_per_magnetic_atom": 0}, {"order": "spins opposed in all of the Pu–Pu pairs at 6.47 Å and half at 6.50 Å", "energy_meV_per_magnetic_atom": 0.1}, {"order": "spins opposed in none of the Pu–Pu pairs at 6.47 Å and all at 6.50 Å", "energy_meV_per_magnetic_atom": 0.2}, {"order": "spins opposed in half of the Pu–Pu pairs at 6.47 Å and half at 6.50 Å", "energy_meV_per_magnetic_atom": 0.2}]}, "ground_state": {"method": "r²SCAN", "program": "dft", "energy_above_hull_meV_per_atom": 6}, "notes_on_the_results": {"notes": ["By their coarse meshes of k-points, the list's energies can be several meV off.", "The runs in the list of orders may have filled the orbitals otherwise than the ground state, in which case their energies don't measure only the coupling of its spins.", "The lowest orders that were compared lie within 1 meV per magnetic atom of each other, so in this method the crystal would order only below about 10 K, if at all, unless other pairs of spins couple more strongly.", "The magnetic order is undecided, since the lowest states are too close to rank with confidence. One of them has opposed spins and no net moment, and the values are for another.", "This is the lowest state found from 11 collinear starts. The list's distances and energies, per Pu, are from rougher runs with fewer k-points, on one structure close to the final one. With the two compared states relaxed and with the full k-points, the best other state lies within 0.1 meV per Pu of it.", "Parallel spins gain 626 meV per Pu on leaving the crystal's symmetry, under which the electrons share a degenerate level's orbitals equally. That comes from filling some of those orbitals rather than others, together with the distortion, and mostly from the filling if the atoms hardly move.", "Spin–orbit coupling, which the search of orders leaves out, splits an f shell's levels by itself, so the real crystal may gain nothing by distorting.", "A distortion to a lower symmetry strains the crystal by up to 0.6% and shifts atoms by up to 0.02 Å, which is averaged out in the structure that is given. Before that averaging, Pu has 6 F (4 at 2.27 and 2 at 2.31 Å).", "A run with spin–orbit coupling can settle in several states, so it was started both afresh and from the saved density of a run without the coupling. The start from the density gives the values with the coupling, since it ended 23 meV per Pu atom below the fresh start, which had a gap of 1.19 eV. These starts can't rule out a still lower state. Each run that read the density was on the DFT code, and its time includes a repeat of the run that saved it."]}}